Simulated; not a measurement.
{"formula": "CuAlO2", "space_group": "R-3m", "property": "shifts of the vibrations at Γ with pressure", "method": {"name": "harmonic modes at Γ, from force constants by perturbation theory in r²SCAN, in cells with 2% less and more volume, with the shape and atoms relaxed", "program": "The DFT code, with our own scripts for the modes and their slopes", "known_error": "In our tests on 14 insulators without moments, half of 62 measured slopes, all under 10 cm⁻¹ per GPa, were met within 0.4, and nine in ten within 1.1."}, "notes": ["A Grüneisen parameter is −d ln ν/d ln V, and a slope is that times the frequency over the bulk modulus, both at zero pressure and 0 K.", "In our tests, two codes' Grüneisen parameters differed by up to 0.15 for lines above 170 cm⁻¹, and mostly by up to 0.4 for those from 90 to 150, and none under 90 was compared. For a line near 90 cm⁻¹ that pressure softens fast, they were −5.9 and −4.4.", "Polar modes are taken at their transverse frequencies.", "The remaining notes are on the crystal's structure and ground state.", "r²SCAN puts Cu's and Ag's filled d levels too high, so such a compound's gap is typically 0.8 to 1.5 eV too narrow, and can close."], "values": {"highest_mode_slope_cm-1_per_GPa": 4.7, "highest_mode_gruneisen_parameter": 1.09, "least_gruneisen_parameter_of_modes_from_50_cm-1": -0.5, "modes": [{"frequency_cm-1": 158, "symmetry": "Eu", "allowed_in": "infrared", "gruneisen_parameter": -0.5, "slope_cm-1_per_GPa": -0.4, "kinetic_energy_and_motion": "Cu 48%, Al 29%, O 23%"}, {"frequency_cm-1": 427, "symmetry": "Eg", "allowed_in": "Raman", "gruneisen_parameter": 1.14, "slope_cm-1_per_GPa": 2.7, "kinetic_energy_and_motion": "O 100%"}, {"frequency_cm-1": 465, "symmetry": "A2u", "allowed_in": "infrared", "gruneisen_parameter": 1.29, "slope_cm-1_per_GPa": 3.3, "kinetic_energy_and_motion": "Cu 45%, Al 43%; stretches Cu–O"}, {"frequency_cm-1": 507, "symmetry": "Eu", "allowed_in": "infrared", "gruneisen_parameter": 1.83, "slope_cm-1_per_GPa": 5.1, "kinetic_energy_and_motion": "O 51%, Al 49%; stretches Al–O"}, {"frequency_cm-1": 696, "symmetry": "A2u", "allowed_in": "infrared", "gruneisen_parameter": 1.29, "slope_cm-1_per_GPa": 5.0, "kinetic_energy_and_motion": "O 62%, Al 35%; stretches Al–O and Cu–O"}, {"frequency_cm-1": 773, "symmetry": "A1g", "allowed_in": "Raman", "gruneisen_parameter": 1.09, "slope_cm-1_per_GPa": 4.7, "kinetic_energy_and_motion": "O 100%; stretches Cu–O and Al–O"}], "bulk_modulus_GPa": 181, "percent_change_of_axes_for_1_percent_of_volume": {"a": 0.41, "c": 0.18}}, "measured": ["The measured highest Raman-active phonon that isn't an LO mode is 767 cm⁻¹, by Raman scattering (quoted by Salke et al., Vibrational Spectroscopy, 2015).", "A measured frequency includes anharmonicity, which a harmonic one leaves out, and a mode that the measurement doesn't see can lie higher.", "Measured: bulk modulus 200 GPa (high-pressure X-ray diffraction)."], "structure": {"cell": {"a": 2.845, "c": 16.943}, "sites": [["Cu", "3a", 0, 0, 0], ["Al", "3b", 0, 0, 0.5], ["O", "6c", 0, 0, 0.1098]], "relaxed_in": "r²SCAN", "starting_structure": "a calculated one from the Materials Project"}, "ground_state": {"method": "r²SCAN", "program": "dft", "energy_above_hull_meV_per_atom": 0, "magnetic_order": "none"}, "notes_on_the_results": {"notes": ["A separate calculation of its harmonic spectrum, by frozen waves, found no imaginary mode at its own wavevectors."]}, "run_times": {"this_property": ["r²SCAN relaxation in a fixed cell, 5 runs (4 atoms, 1,323 k-points): from 3 s (1 step) to 8 s (3 steps) on 4 vCPUs (AMD EPYC), summing to 26 s.", "r²SCAN DFPT Γ-point phonons with their ground state, 3 runs (4 atoms, 400 k-points): 2.0 min each on 4 vCPUs (Intel Xeon), summing to 6.1 min.", "Together these used 26 vCPU-minutes."]}}